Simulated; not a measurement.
{"formula": "C12H10Br2N2Zn", "space_group": "P-1", "property": "orbital make-up of the electronic states", "method": {"name": "r²SCAN+rVV10, with Löwdin's projections of the states", "program": "our DFT code", "known_error": "In our tests on 61 crystals, our DFT code and VASP agreed within 0.05 eV on a centre and 1 point on a share nine times in ten, but another choice of orbitals often changes a share by 10 to 60% of itself, and typically moves a centre by 0.1 eV, or by 0.3 for an early metal's d and 0.7 for a metal's p."}, "notes": ["Our DFT code projects the states on free atoms' orbitals, made orthogonal by Löwdin's method, and our own script averages over energy, so counts and shares are approximate.", "A shell's centre is the mean energy of the middle 80% of its filled states, over all its element's atoms, and its marks are the means around their 10% and 90% points. Its count includes its share of the bonds, so a formally empty shell has one too.", "What a shell has below the lowest energy that is counted, as in the 2s bands of N, O and F, is left out, so its count can be short.", "In our tests against measurement (in arXiv:1505.05245 and arXiv:2007.11150), r²SCAN put the d states of Zn and Cd 1.6 to 3.2 eV too high.", "Energies are from the valence-band top, and states are counted down to −12 eV, or −17 for Zn 3d. A shell may have gaps between its marks, so its centre is a mean and needn't be a level. Weight in a distant band can pull a mark far out, and the centre too.", "The shares of the highest filled and the lowest empty state are means over any states that are degenerate with them. Those within 0.3 eV can differ, since a flatter band nearby can outweigh that state.", "The rest of the states lies in shells that aren't named, such as most elements' outer s, or in no orbital, as between the atoms. Most metals' empty p shells aren't projected on, so their neighbours' counts and shares take in part of that weight.", "These states are calculated without spin–orbit coupling, which would split Br 4p.", "The remaining notes are on the crystal's structure and ground state.", "The gap in r²SCAN+rVV10 is typically 20 to 30% too narrow, by our tests."], "values": {"filled_shells": {"N 2p": {"electrons_per_atom": 3.7, "centre_eV": -4.53, "lower_mark_eV": -9.7, "upper_mark_eV": -1.1}, "H 1s": {"electrons_per_atom": 0.7, "centre_eV": -5.66, "lower_mark_eV": -9.8, "upper_mark_eV": -3.0}, "Zn 3d": {"electrons_per_atom": 10.0, "centre_eV": -4.89, "lower_mark_eV": -5.5, "upper_mark_eV": -3.6}, "C 2p": {"electrons_per_atom": 2.8, "centre_eV": -4.77, "lower_mark_eV": -9.6, "upper_mark_eV": -1.0}, "Br 4p": {"electrons_per_atom": 5.7, "centre_eV": -0.69, "lower_mark_eV": -2.4, "upper_mark_eV": -0.3}}, "shares_within_0.3_eV_of_the_valence_band_top_percent": {"C 2p": 45, "Br 4p": 45, "N 2p": 8, "Zn 3d": 1, "the rest": 1}, "shares_within_0.3_eV_of_the_conduction_band_bottom_percent": {"C 2p": 77, "N 2p": 19, "Br 4p": 1, "the rest": 3}, "shares_of_the_highest_filled_state_percent": {"C 2p": 74, "Br 4p": 16, "N 2p": 8, "Zn 3d": 1, "the rest": 1}, "shares_of_the_lowest_empty_state_percent": {"C 2p": 76, "N 2p": 20, "the rest": 3}}, "structure": {"cell": {"a": 5.43, "b": 7.721, "c": 15.386, "alpha": 77.87, "beta": 88.29, "gamma": 89.58}, "sites": [["N", "2i", 0.1217, 0.3263, 0.3227], ["N", "2i", 0.1316, 0.6632, 0.153], ["H", "2i", 0.0046, 0.219, 0.747], ["H", "2i", 0.0377, 0.4726, 0.6252], ["H", "2i", 0.0317, 0.1035, 0.6266], ["H", "2i", 0.0609, 0.2693, 0.0564], ["H", "2i", 0.262, 0.1075, 0.2805], ["H", "2i", 0.2494, 0.565, 0.0439], ["H", "2i", 0.3228, 0.0461, 0.836], ["H", "2i", 0.3487, 0.6606, 0.5329], ["H", "2i", 0.3533, 0.163, 0.5142], ["H", "2i", 0.4012, 0.0702, 0.0808], ["Zn", "2i", 0.3486, 0.5048, 0.2425], ["C", "2i", 0.0253, 0.2275, 0.8157], ["C", "2i", 0.0461, 0.6127, 0.6252], ["C", "2i", 0.0436, 0.9635, 0.6263], ["C", "2i", 0.0573, 0.2561, 0.9877], ["C", "2i", 0.1218, 0.1527, 0.3223], ["C", "2i", 0.1164, 0.6511, 0.0676], ["C", "2i", 0.2038, 0.131, 0.8664], ["C", "2i", 0.2206, 0.7193, 0.5736], ["C", "2i", 0.2232, 0.9008, 0.5734], ["C", "2i", 0.226, 0.1456, 0.955], ["C", "2i", 0.3972, 0.0237, 0.52], ["C", "2i", 0.4111, 0.0513, 0.0128], ["Br", "2i", 0.3821, 0.6543, 0.8344], ["Br", "2i", 0.4579, 0.6983, 0.3381]], "relaxed_in": "r²SCAN+rVV10", "starting_structure": "a measured one from the Crystallography Open Database"}, "ground_state": {"method": "r²SCAN+rVV10", "program": "our DFT code", "energy_above_hull_meV_per_atom": 197, "magnetic_order": "none"}, "run_times": {"this_property": ["Our DFT code, r²SCAN+rVV10 single point with density of states (54 atoms, 60 k-points, 320-point k-mesh for the density of states): 2.6 min on 16 vCPUs (AMD EPYC)."]}}